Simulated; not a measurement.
{"film": "amorphous In–Ga oxide (In:Ga = 3:1)", "defect": "one added H", "method": "Plane-wave PAW DFT in VASP 6.6.1, with the potentials In_d, Ga_d_GW, Zn, O and H, at 450 eV, in a periodic amorphous cell of about 72 metal atoms, made self-consistent at the one k-point (¼, ¼, ¼). Each run begins with a rough one in PBEsol, which in a charged cell gives a BRMIX warning, as it starts from neutral atoms. Every run is a single point at a structure that r²SCAN relaxed in our DFT code, in a cell that a learned potential had quenched. A defect's structure is a minimum from a search about one site. It needn't be the lowest there, nor its charge the stable one. The cell has one defect for about 100 O, and a uniform background cancels any charge. Its O are matched to the perfect film's by the least movement, which also names any vacant site, and a distance from the defect is from the nearest of that site and its H. r²SCAN and LAK are meta-GGAs, and HSE06 is a screened hybrid. A shift is a core electron's binding energy, as XPS sees it, less its element's mean in the perfect cell. An initial-state shift has no hole, and is that of the depth of r²SCAN's 1s level, for the metals too. A shift with the hole comes from the cost in total energy of taking an electron from one atom's O 1s, In 3d, Ga 2p or Zn 2p shell and out of the cell, while the valence electrons relax, without spin, and the atoms and the other core electrons are held. That cost less the 1s level's depth is set against its mean over eight O, or two atoms of that metal, drawn at random from the perfect cell, and the difference is added to the initial-state shift. A defect's cell is aligned with the perfect one on the levels of the half of the atoms that lie furthest from the defect. The atoms described are any hydroxyl's O, the nearest metal to any H on metal and, where electrons are trapped, the nearby metal or pair of metals whose spheres gain most s electrons in r²SCAN. Beside an H, those must also match the metals that hold the electrons in our DFT code. If that leaves no O or no metal, the most changed one is added, which is that within 4 Å whose 1s level the defect moves most, up or down. In, Ga and Zn count as bonded to O within 2.65, 2.35 and 2.5 Å, and to H within 2.45, 2.2 and 2.25, and H to O within 1.3.", "film's_making": "The film is modelled by 8 cubic, periodic and stoichiometric cells of 180 atoms, with no surface and no hydrogen of their own. A learned potential cooled each from a melt, at 10 K/ps from 1,900 to 700 K, at no pressure. r²SCAN relaxed the cells to zero pressure, though a cube keeps a shear stress of about 1 GPa, and aged them: it put a vacancy (neutral, and +2) or a proton at each O, or a hydride beside each metal atom, relaxed, undid that and relaxed again, and kept any form that was over 0.04 eV lower with no O–O or metal–metal bond. A wider search can still find lower ones. A sputtered or ALD film isn't made so, and its structure may differ.", "known_errors": "An initial-state shift can have the wrong sign beside a defect: in our first 450 or so defects, r²SCAN's hole added 0.4 to 1.0 eV at a hydroxyl, and took 0.3 to 1.0 eV from a metal with trapped electrons, 0.2 ± 0.1 from a hydride's metal and 0.1 ± 0.2 from an O beside a vacancy. Beside a charged defect that was alone, with no free carriers, the shifts would be roughly 0.2 eV higher for each positive charge and lower for each negative one, which can be 100% of them, and that isn't added. The few drawn atoms leave the zero of the shifts with a hole unsure by about 0.04 eV, or 8% of a shift of 0.5 eV. In five defects' cells, a cutoff of 600 eV or four k-points moved r²SCAN's shifts by at most 0.01 eV, or 2% of their mean size. Between gases, such shifts were within about 5% of those of PySCF with all electrons, though each metal had only two or three gases. No larger cell was tried, and no second code has repeated a film.", "lab_check": "Against hydroxyls' measured O 1s shifts in eight crystalline hydroxides and oxyhydroxides, r²SCAN's were 14% (0.16 eV) off on average, mostly too small, which passes our bar of 25%. LAK's and HSE06's were 12% off. In amorphous InGaZnO₄, ZnGa₂O₄ and ZnAl₂O₄, seven separations of O 1s from a metal's line, less the same in that metal's own oxide, were 92% (0.23 eV) off in r²SCAN, which misses that bar, though the sources themselves scatter by 0.1 to 0.3 eV. The shifts of metal–metal bonds in GaSe and InSe had the right sign and were 33% too small, but are too few for a test. No shift at a vacancy or a hydride was checked.", "series": "XPS shifts: added H atoms in amorphous In–Ga oxide (In:Ga = 3:1)", "cell": {"name": "cell 8, site 134", "atoms_with_no_defect": "In54 Ga18 O108", "side_Å": 13.25, "film's_density_g/cm³": 6.51}, "charge": "−1", "hydrogen_is": "H on metal", "atoms_within_4_Å_of_the_defect_or_described_below,_by_their_numbers_in_this_cell,_xyz_in_Å": "H 180: 0.00 0.00 0.00; In 52: -0.07 0.25 1.78; In 38: 1.51 -1.29 -0.48; O 149: 2.12 -0.32 1.35; O 153: 0.12 0.68 -2.46; O 134: -2.27 1.06 -0.49; O 144: -1.54 -1.93 -1.21; O 81: -2.08 -0.81 1.84; O 97: 0.51 -2.72 0.85; Ga 69: -1.53 1.31 -2.11; O 75: 1.57 2.60 -0.53; In 3: -2.99 -0.89 -0.06; O 171: 2.88 0.22 -1.47; In 7: 2.94 1.39 0.49; O 155: -0.21 2.18 2.56; O 169: 0.20 -1.00 3.41; O 121: 1.55 -2.32 -2.24; In 1: 1.89 1.74 -2.61; In 15: -1.04 -2.52 2.73; In 28: -1.02 -3.72 -0.31", "about_this_form": ["This form came from a search for H on metal, which usually isn't the lowest at this charge: in r²SCAN a hydroxyl beside a metal–metal bond is often lower."], "atoms": [{"line": "O 1s of atom 144", "is": "the most changed O within 4 Å", "neighbours_(and_how_many_O_each_metal_has)": "Ga at 1.90 Å (5 O), In at 2.06 Å (5 O), In at 2.12 Å (6 O)", "from_the_defect_Å": 2.75, "in_the_perfect_film": "Ga at 1.95 Å (5 O), In at 2.17 Å (6 O), In at 2.24 Å (6 O), In at 2.35 Å (6 O)", "moved_from_there_Å": 0.2, "initial-state_shift_in_r²SCAN_eV": -0.07, "of_which_the_change_from_the_perfect_film_eV": -0.52, "shift_with_the_hole_eV": {"r²SCAN": 0.05, "LAK": 0.07, "HSE06": 0.04}}, {"line": "In 3d of atom 52", "is": "the nearest metal to an H on metal", "neighbours": "O at 2.07, 2.09, 2.27 and 2.31 Å; H at 1.80 Å; nearest metal In at 3.09 Å", "from_the_defect_Å": 1.8, "in_the_perfect_film": "O at 2.03, 2.03, 2.09 and 2.09 Å; nearest metal In at 3.09 Å", "moved_from_there_Å": 0.53, "initial-state_shift_in_r²SCAN_eV": 0.39, "of_which_the_change_from_the_perfect_film_eV": 0.14, "shift_with_the_hole_eV": {"r²SCAN": 0.22, "LAK": 0.22, "HSE06": 0.23}}], "other_atoms_within_4_Å": {"columns": "the atom (and its neighbours), its distance from the defect in Å, its initial-state shift in r²SCAN, and the change in that from the perfect film, in eV", "rows": ["In 38 (5 O and 1 H, was 6 O) 2.04 0.03 0.02", "O 149 (In4, was In3) 2.54 -0.39 -0.22", "O 153 (In2Ga, was In3Ga) 2.55 -0.58 -0.49", "O 134 (In2Ga) 2.56 -0.15 -0.35", "O 81 (In4) 2.89 0.23 -0.41", "O 97 (In3Ga) 2.90 0.19 0.10", "Ga 69 (4 O) 2.92 -0.35 -0.27", "O 75 (In3) 3.08 -0.39 0.16", "In 3 (6 O) 3.12 -0.13 -0.30", "O 171 (In4) 3.24 0.00 0.30", "In 7 (6 O) 3.29 0.07 -0.06", "O 155 (In2Ga) 3.37 0.39 -0.01", "O 169 (In3) 3.56 -0.26 -0.02", "O 121 (In2Ga) 3.58 -0.34 -0.01", "In 1 (6 O) 3.66 -0.38 0.03", "In 15 (6 O) 3.86 -0.26 0.03", "In 28 (5 O, was 6 O) 3.87 -0.05 0.07"]}, "initial-state_shifts_in_r²SCAN_of_the_cell's_108_O": {"mean_change_from_the_perfect_film_of_the_11_within_4_Å_eV": -0.14, "greatest_eV": {"here": 0.6, "at_the_same_sites_in_the_perfect_film": 0.66}, "number_over_+0.8_eV": {"here": 0, "at_the_same_sites_in_the_perfect_film": 0}}, "rough_addition_to_the_shifts_beside_the_defect_if_it_were_alone,_with_no_background_or_free_carriers,_as_a_point_charge_in_the_film's_calculated_static_permittivity_eV": -0.17, "mean_seconds_for_one_hole_on_16_vCPUs,_with_the_last_two_starting_from_r²SCAN's_orbitals": {"the start in PBEsol": 276, "r²SCAN": 400, "LAK": 561, "HSE06": 2713}, "run_times": ["r²SCAN ground state, with core levels and field gradients, in VASP, 2 runs (180 to 181 atoms): 496 to 745 s each on 16 vCPUs (AMD EPYC).", "single points with a core hole in r²SCAN, then LAK, then HSE06, in VASP, 2 runs (181 atoms): 3,863 to 4,041 s each on 16 vCPUs (AMD EPYC).", "LAK ground state, with core levels and field gradients, in VASP (181 atoms): 765 s on 16 vCPUs (Intel Xeon).", "HSE06 ground state, with core levels and field gradients, in VASP (181 atoms): 3,310 s on 16 vCPUs (Intel Xeon)."]}